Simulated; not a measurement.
{"formula": "GaAlN2", "space_group": "Pmc2_1", "property": "core-level shift in X-ray photoemission", "of": {"line": "Ga 2p", "reference": "gallium, in space group 64"}, "method": {"name": "r²SCAN without spin–orbit coupling, with a core electron taken out of one atom in a supercell of 64 atoms, and the valence electrons relaxed (ΔSCF). Our own script subtracts the reference crystal's result", "program": "VASP 6.6.1, with our DFT code and pydefect 0.10.1 for a charged supercell's images", "known_error": "In our tests on 31 lines of mostly covalent crystals with a gap and no oxygen or halogen, it missed the measured shifts by 0.3 eV on average, usually too high, and by about 0.9 in diamond, AlN and ZnS, while in ionic oxides most shifts were about 1 eV too high."}, "notes": ["The hole leaves the supercell charged. The screening part includes a correction of +0.49 eV for its periodic images, with the electrons' permittivity of 4.7 to 4.9 that our DFT code gives in r²SCAN.", "Counted from the valence band's top, as the known error's measurements of such crystals are too, a shift tells as much of that top as of the atom's charge. Counted from the Fermi level, as most spectra are, the line would lie higher by up to that top's real distance from the conduction band. The top is r²SCAN's, whose error differs between kinds of state, so a small shift between two crystals with unlike tops may be the functional's.", "A positive shift is a higher binding energy than the reference's. The initial-state part is from the level's depth in the ground state, and the screening part is positive where the hole is screened less well than in the reference. Satellites, vibrations and surfaces are left out.", "The level's depth is from the crystal's own cell, and the screening part from two runs of the supercell with the same settings, with the hole and without. There the hole's atom is a species of its own, and the others may have softer PAW files.", "The reference was calculated at its measured structure.", "The remaining notes are on the crystal's structure and ground state.", "The gap in r²SCAN is typically 20 to 30% too narrow, by our tests."], "structure": {"cell": {"a": 3.145, "b": 5.438, "c": 5.093}, "sites": [["Ga", "2a", 0, 0.1683, 0], ["Al", "2b", 0.5, 0.3342, 0.4995], ["N", "2a", 0, 0.1734, 0.385], ["N", "2b", 0.5, 0.3404, 0.8712]], "relaxed_in": "r²SCAN", "starting_structure": "an ordered model of a disordered alloy, made by putting other elements into a structure from the Materials Project or the Crystallography Open Database and relaxing it with the learned potential PET-OMat"}, "values": {"binding_energy_from_the_valence_band_top_eV": 1115.36, "binding_energy_shift_eV": -1.04, "initial_state_part_eV": -2.62, "screening_part_eV": 1.57, "counted_from": "the valence band's top", "reference_counted_from": "the Fermi level"}, "ground_state": {"method": "r²SCAN", "program": "our DFT code", "energy_above_hull_meV_per_atom": 3, "magnetic_order": "none"}, "run_times": {"this_property": ["Our DFT code, r²SCAN DFPT permittivity and Born charges with their ground state (8 atoms, 108 k-points, further k-points of its own for the field's response): 13 s on 4 vCPUs (AMD EPYC).", "pydefect, image-charge correction: 3 s on 4 vCPUs (AMD EPYC).", "Its runs, timed or not, include those on its reference."]}}